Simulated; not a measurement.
{"formula": "Pt4Cu3Si", "space_group": "I4/mmm", "property": "relaxed structure and formation energy", "method": {"name": "r²SCAN", "program": "our DFT code", "known_error": "On alloys and other crystals with few anions or none in our tests, it missed measured formation enthalpies by 0.05 eV per atom and volumes by 1.5% on average. Its competing phases and elements may have used one too. Put on one zero, their energies agreed within 0.13 meV per atom in nine of ten, but about one magnetic run in fifty ended in another state."}, "notes": ["A learned potential took the relaxation's first steps, and DFT finished it. No distortion of lower symmetry was looked for, except any that an order of spins or orbitals brings, so the crystal may be unstable against one.", "The values with spin–orbit coupling rest on a further run, with no atom moved. All the others leave it out. In our tests on six compounds, our DFT code and VASP differed by 0.01 eV per atom on average in the coupling's effect on the formation energy.", "The hull is built from a list of measured and predicted phases of these elements, in the same method. Most of those were relaxed by a learned potential and then loosely by DFT, which in a few left the potential's cell as it was.", "In our tests the cohesive energies of 22 transition metals missed by 0.4 eV per atom on average, and a compound carries its elements' errors in proportion.", "The states at the Fermi level are averaged over about 0.1 eV.", "A label such as Cu1 counts that element's sites, in the structure's order.", "The formation energy is relative to fcc Pt, fcc Cu and diamond Si.", "Our list of phases has no other structure of this formula, so none was compared."], "values": {"formation_energy_eV_per_atom": -0.364, "energy_above_hull_meV_per_atom": 35, "cohesive_energy_eV_per_atom": 5.25, "band_gap_eV": 0.0, "states_at_fermi_level_per_eV_per_atom": 0.33, "unenhanced_sommerfeld_coefficient_mJ_per_K2_per_mol_of_atoms": 0.77, "density_g_per_cm3": 15.45, "volume_Å3_per_atom": 13.42, "magnetic_order": "none", "formation_energy_with_spin_orbit_eV_per_atom": -0.342, "band_gap_with_spin_orbit_eV": 0.0, "states_at_fermi_level_with_spin_orbit_per_eV_per_atom": 0.34, "dimensions_of_bonding": 3, "is_polar": false, "nearest_neighbours_Å": {"Pt–Cu": 2.56, "Pt–Si": 2.56}, "neighbours": {"Pt": "6 Cu (2 at 2.56, 2 at 2.65 and 2 at 2.68 Å), 2 Si at 2.56 Å and 4 Pt at 2.82 Å", "Cu1": "8 Pt at 2.56 Å and 4 Si at 2.82 Å [cuboctahedron]", "Cu2": "8 Pt (4 at 2.65 and 4 at 2.68 Å) and 4 Cu at 2.82 Å [cuboctahedron]", "Si": "8 Pt at 2.56 Å and 4 Cu at 2.82 Å [cuboctahedron]"}, "shortest_distances_of_other_pairs_Å": {"Si–Si": 3.99}, "lowest_mixture_of_other_formulas": [{"formula": "Pt6Cu5Si", "space_group": "Immm", "share_of_atoms": 0.643, "formation_energy_eV_per_atom": -0.329, "structure_is_by_analogy": true}, {"formula": "Pt2Si", "space_group": "I4/mmm", "share_of_atoms": 0.214, "formation_energy_eV_per_atom": -0.769, "structure_is_from": "the Materials Project"}, {"formula": "PtCu3", "space_group": "Pm-3m", "share_of_atoms": 0.143, "formation_energy_eV_per_atom": -0.158, "structure_is_from": "the Materials Project"}], "energy_above_that_mixture_meV_per_atom": 35}, "structure": {"cell": {"a": 3.986, "c": 13.52}, "sites": [["Pt", "8g", 0, 0.5, 0.1192], ["Cu", "2a", 0, 0, 0], ["Cu", "4e", 0, 0, 0.2486], ["Si", "2b", 0, 0, 0.5]], "relaxed_in": "r²SCAN", "before_relaxation": {"source": "a calculated one from the Alexandria database", "space_group": "I4/mmm", "cell": {"a": 4.018, "c": 13.722}, "sites": [["Pt", "8g", 0, 0.5, 0.1189], ["Cu", "2a", 0, 0, 0], ["Cu", "4e", 0, 0, 0.2485], ["Si", "2b", 0, 0, 0.5]]}}, "notes_on_the_results": {"notes": ["The relaxed crystal is itself among the listed phases, one from Alexandria.", "No lower state came from starting with parallel spins."]}, "run_times": {"relaxation_and_ground_state": ["The learned potential PET-MAD, first guess at the structure, which DFT may not use (8 atoms): 12 s on 4 vCPUs (AMD EPYC).", "Our DFT code, r²SCAN single point, 5 runs (8 atoms): from 4 s (400 k-points, light settings) to 15 s (800 k-points) on 4 vCPUs, summing to 47 s.", "Our DFT code, r²SCAN relaxation, 2 runs (8 atoms, 6 steps): 16 s (800 k-points) and 30 s (400 k-points) on 4 vCPUs.", "Our DFT code, r²SCAN single point with band energies (8 atoms, 400 k-points, bands at 184 k-points): 18 s on 4 vCPUs (Intel Xeon 6975P-C).", "Our DFT code, r²SCAN single point with density of states (8 atoms, 243 k-points, 1,944-point k-mesh for the density of states): 9 s on 4 vCPUs (AMD EPYC 9R45).", "Our DFT code, r²SCAN+SOC single point with density of states (8 atoms, 243 k-points, 1,944-point k-mesh for the density of states): 1.7 min on 4 vCPUs (Intel Xeon Platinum 8259CL).", "Together these used 15 vCPU-minutes."]}}